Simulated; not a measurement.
{"formula": "Ba2YCu3O7", "space_group": "Pmmm", "property": "the optical frequencies, with the atoms that move in each", "method": {"name": "lattice dynamics at Γ, starting from the crystal as relaxed in revTPSS", "program": "VASP 6.6.1", "run_in": "revTPSS", "as_run": ["VASP calculated the vibrations at Γ from displacements in revTPSS, for the relaxed crystal."], "in_general": "The harmonic frequencies at the zone centre of the primitive cell are calculated in the ground state's own method and magnetic order, for a metal or an insulator. They leave out the longitudinal shift, anharmonicity and the rest of the zone, so they can't show that a crystal is stable. Against 15 or more crystals' measurements, r²SCAN's and HSE06's highest frequency was typically 2 or 3% off, more if soft. Our DFT code gives the force constants, or VASP the forces on displaced atoms, from which our own scripts take them. The scripts impose the crystal's symmetry and the acoustic sum rule, and find the modes."}, "notes": ["VASP calculated the vibrations at Γ from displacements in revTPSS, for the relaxed crystal."], "structure": {"cell": {"a": 3.814, "b": 3.893, "c": 11.547}, "sites": [["Ba", "2q", 0, 0, 0.3184], ["Y", "1a", 0, 0, 0], ["Cu", "1h", 0.5, 0.5, 0.5], ["Cu", "2t", 0.5, 0.5, 0.147], ["O", "1d", 0.5, 0, 0.5], ["O", "2r", 0, 0.5, 0.1222], ["O", "2s", 0.5, 0, 0.1238], ["O", "2t", 0.5, 0.5, 0.3381]], "relaxed_in": "revTPSS", "starting_structure": "a measured one from the Crystallography Open Database"}, "values": {"lowest_optical_vibration_at_Γ_in_cm⁻¹": 62, "highest_vibration_at_Γ_without_the_longitudinal_shift_in_cm⁻¹": 580}, "notes_on_the_results": {"notes": ["Optical vibrations at Γ in cm⁻¹, each with the element that has the largest share of its kinetic energy: 62 (81% Ba), 76 (32% Y), 76 (84% Ba), 79 (32% Y), 117 (77% Ba), 117 (45% Cu), 129 (67% O), 135 (66% Cu), 135 (67% Cu), 142 (77% Cu), 146 (49% Cu), 152 (54% Cu), 153 (48% Cu), 171 (52% Y), 175 (52% Y), 187 (54% Y), 215 (92% O), 225 (99% O), 236 (84% O), 268 (83% O), 291 (97% O), 319 (78% O), 338 (84% O), 342 (81% O), 344 (100% O), 350 (86% O), 359 (88% O), 374 (91% O), 399 (99% O), 463 (100% O), 475 (89% O), 523 (88% O), 527 (88% O), 541 (73% O), 576 (86% O), 580 (86% O).", "Each element's frequency in cm⁻¹, if one of its atoms moved in every primitive cell, all in step, with the other atoms held, as a root mean square over sites and directions: Ba 103, Y 165, Cu 234 and O 372. That leaves out the forces between an atom and its own copies, the nearest 3.8 Å away, so an atom that moved alone could be far faster. The root mean square of all the frequencies at Γ, with the three acoustic ones as zero, is 302 cm⁻¹."]}, "run_times": {"this_calculation": ["VASP, revTPSS forces in one displaced cell for Γ phonons, 32 runs (13 atoms, 486 k-points): 5.6 to 30 min each on 16 vCPUs, summing to 8.0 h."]}}